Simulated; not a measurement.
{"formula": "ZrTiPd", "space_group": "I4mm", "property": "orbital make-up of the electronic states", "method": {"name": "r²SCAN, with Löwdin's projections of the states", "program": "our DFT code", "known_error": "In our tests on 61 crystals, our DFT code and VASP agreed within 0.05 eV on a centre and 1 point on a share nine times in ten, but another choice of orbitals often changes a share by 10 to 60% of itself, and typically moves a centre by 0.1 eV, or by 0.3 for an early metal's d and 0.7 for a metal's p."}, "notes": ["Our DFT code projects the states on free atoms' orbitals, made orthogonal by Löwdin's method, and our own script averages over energy, so counts and shares are approximate.", "A shell's centre is the mean energy of the middle 80% of its filled states, over all its element's atoms, and its marks are the means around their 10% and 90% points. Its count includes its share of the bonds, so a formally empty shell has one too.", "Energies are from the Fermi level, and states are counted down to −12 eV, or −17 for Zr 4d and Ti 3d. A shell may have gaps between its marks, so its centre is a mean and needn't be a level. Weight in a distant band can pull a mark far out, and the centre too.", "Densities of states are of both spins, and are converged to about 5%, except beside narrow peaks and in dips. Those at the Fermi level are averaged over about 0.1 eV, so beside a steep edge they take in its tail.", "The rest of the states lies in shells that aren't named, such as most elements' outer s, or in no orbital, as between the atoms. Most metals' empty p shells aren't projected on, so their neighbours' counts and shares take in part of that weight."], "structure": {"cell": {"a": 3.181, "c": 10.676}, "sites": [["Zr", "2a", 0, 0, 0], ["Ti", "2a", 0, 0, 0.3187], ["Pd", "2a", 0, 0, 0.6783]], "relaxed_in": "r²SCAN", "starting_structure": "a calculated one from the Alexandria database"}, "values": {"filled_shells": {"Zr 4d": {"electrons_per_atom": 3.1, "centre_eV": -1.61, "lower_mark_eV": -4.2, "upper_mark_eV": -0.4}, "Ti 3d": {"electrons_per_atom": 2.8, "centre_eV": -1.49, "lower_mark_eV": -4.1, "upper_mark_eV": -0.3}, "Pd 4d": {"electrons_per_atom": 9.2, "centre_eV": -3.86, "lower_mark_eV": -4.7, "upper_mark_eV": -2.3}}, "states_at_the_fermi_level_per_eV_per_atom": 0.8, "mean_states_per_eV_per_atom_in_ranges_from_the_fermi_level": {"−1.5 to 0 eV": 1.08, "−0.3 to 0 eV": 0.84, "0 to 0.3 eV": 0.73, "0 to 1.5 eV": 1.19}, "shares_at_the_fermi_level_percent": {"Ti 3d": 39, "Zr 4d": 34, "Pd 4d": 12, "the rest": 16}, "states_at_the_fermi_level_per_eV_per_atom_of_its_element": {"Zr 4d": 0.8, "Ti 3d": 0.92, "Pd 4d": 0.29}}, "ground_state": {"method": "r²SCAN", "program": "our DFT code", "energy_above_hull_meV_per_atom": 24, "magnetic_order": "none"}, "notes_on_the_results": {"notes": ["Within 1.5 eV of the Fermi level the density of states, per eV and atom and averaged over about 0.1 eV, is highest (2.24) at −0.80 eV. It stays above half of that from −0.97 to −0.63 eV. Within 1.5 eV of the Fermi level it is lowest (0.39) at +0.45 eV."]}, "run_times": {"this_property": ["Our DFT code, r²SCAN single point with density of states (3 atoms, 12×12×12 k-mesh, 21×21×21 k-mesh for the density of states): 44 s on 4 vCPUs (AMD EPYC)."]}}